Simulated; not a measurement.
{"material": "amorphous SiO₂/largely crystalline HfO₂ with an oxide layer of 50% La and 50% Th", "family": "dipole layers between amorphous silica and largely crystalline hafnia", "design": {"dopant": "Th", "codopant": "La", "share": 50}, "added_cations_1e14_per_cm2": {"La": 3.63, "Th": 3.63}, "method": "Learned potentials made this structure. NEP89 quenched the two films, and PET-MAD relaxed them, and then, with every mass set to 25 u, melted the middle of the stack at 5000 K, held it at 3200 K for 4.5 ps, cooled it to 1400 K in 9 ps and then to 100 K, and relaxed it. r²SCAN at 500 eV (PAW, Γ point, dipole correction) then relaxed it for up to 12 steps, towards 0.12 eV/Å. Atoms tagged 0 stayed where the potentials put them, and those tagged 2 moved as one body. The undoped stacks' and crystalline oxides' values were calculated beforehand in the DFT code, with the same PAW files. A threshold shift is the vacuum step of a blank, which is the same stack with a layer of HfO₂, less this stack's.", "check_against_measurements": "This method missed its check: for six elements, differences between mean shifts were 0.32 V off, where 0.25 was allowed and predicting no change gives 0.44. That supports a large change's direction, and not its size. The other quantities are unchecked. No measured shift was compared for Th.", "limits": "There is no silicon channel, gate metal or fixed charge, and the layer was put at the interface by hand. The potentials have no explicit long-range electrostatics. PET-MAD's energies favour large dipoles more than r²SCAN's do, so it probably exaggerates differences between layers. The slab's free faces can set its gap. The melt's height is fixed by an assumed volume for each oxide, which the added thickness mostly repeats.", "note": "This is one small glass. Its step scatters from glass to glass by 0.6 to 1.2 V, depending on the layer, so only the mean of many is a prediction. A state's shares are as the DFT code divides it among the atoms, and another division would give other shares.", "zero_of_the_shifts": "The blank only adds HfO₂ to HfO₂, which should shift nothing, yet its vacuum step lies 0.26 ± 0.05 V from that of the stack with no layer, for an unknown cause. So the zero of these shifts is unsure by about that much, and those from the blank were mostly more negative than the measured ones.", "threshold_shift_of_all_cells_V": {"mean": -0.472, "standard_error": 0.069, "cells": 128, "mean_from_the_stack_with_no_layer": -0.207}, "r2SCAN": {"vacuum_step_hafnia_less_silica_eV": -0.619, "slab_gap_eV": 4.382, "highest_filled_state_shares": {"O": 0.95, "Si": 0.0, "Hf": 0.04, "La": 0.01, "Th": 0.0}, "lowest_empty_state_shares": {"O": 0.48, "Si": 0.05, "Hf": 0.08, "La": 0.17, "Th": 0.22}, "threshold_shift_V": -1.026, "largest_force_left_eV_per_angstrom": 0.6, "dopants": {"La": {"effective_coordination_number": 5.1, "oxygen_bond_angstrom": 2.411, "share_of_its_oxygens_on_Si": 0.5, "share_of_its_oxygens_on_Hf": 0.5}, "Th": {"effective_coordination_number": 5.91, "oxygen_bond_angstrom": 2.346, "share_of_its_oxygens_on_Si": 0.37, "share_of_its_oxygens_on_Hf": 0.53}}, "Si_O_Si_bridges": 41, "oxygens_on_one_Si": 14, "O_O_bonds": 0}, "structure_from_the_learned_potentials": {"cell_angstrom": [10.5, 10.5, 30.0], "elements": "O O O O O O Si Si Si O O O Si O Si Si Si Si O O O O O Si O O O Si O O Si O O O Si O O O Si O O Si O O O O O Si Si O Si O O O O O Si O O Si O Si O Si Si Si O O Si O O O O Hf Hf O Hf Hf O O Hf O O O Hf O O O O O O O Hf O Hf O O O O O Hf Hf O O O Hf Hf Hf O Hf O Hf O O O Hf O Hf O O O O O Hf O O O O O Hf O O Hf O Hf O O O Hf O O Hf Hf O O La La O Th La O O O O O Th O O Th Th O O O O O La", "tags": "1100110000001101000110000111010110110110110000010000101110000101010101111222211212222121212221212122212221121111211212122121111222121111111122121111111111111111111111", "positions_angstrom": [[0.163, 9.608, 12.677], [3.206, 5.397, 11.025], [2.245, 6.961, 6.21], [9.739, 0.756, 5.423], [8.16, 1.555, 11.403], [6.967, 10.076, 10.438], [4.377, 3.445, 6.991], [8.325, 4.834, 6.771], [2.793, 5.748, 7.138], [3.972, 4.904, 6.359], [1.731, 2.239, 9.061], [9.006, 8.667, 5.751], [3.938, 9.223, 11.446], [3.558, 7.11, 14.523], [6.05, 4.673, 8.999], [7.384, 0.172, 11.912], [5.438, 9.182, 6.827], [8.047, 7.608, 6.548], [8.058, 1.578, 7.194], [4.373, 2.386, 14.35], [3.761, 7.923, 10.501], [2.16, 9.079, 7.96], [0.265, 2.458, 7.0], [9.608, 6.411, 8.782], [4.755, 3.789, 8.551], [6.979, 3.732, 10.061], [5.986, 7.915, 14.88], [1.034, 10.216, 11.475], [3.973, 8.956, 6.152], [9.657, 2.918, 9.882], [6.451, 1.424, 7.072], [7.048, 3.613, 14.214], [2.786, 3.761, 13.046], [10.213, 9.863, 7.63], [8.325, 3.051, 10.819], [1.094, 3.943, 11.096], [1.187, 9.284, 5.553], [5.48, 5.928, 9.836], [2.746, 2.574, 14.339], [9.506, 5.06, 7.884], [9.392, 6.368, 10.384], [2.021, 4.842, 12.056], [5.422, 9.258, 8.47], [1.712, 4.614, 7.61], [3.032, 2.526, 6.877], [6.487, 8.022, 6.421], [5.645, 2.652, 6.359], [3.91, 6.436, 9.964], [9.346, 2.083, 6.334], [3.34, 6.514, 8.45], [2.411, 8.58, 6.424], [6.914, 4.845, 7.618], [6.335, 0.784, 12.964], [8.411, 7.38, 8.157], [0.553, 9.439, 10.116], [8.136, 9.366, 12.54], [0.705, 2.587, 10.318], [0.404, 7.352, 8.554], [8.251, 6.157, 5.834], [1.647, 2.975, 7.632], [6.047, 0.08, 6.268], [4.979, 7.392, 13.721], [5.942, 1.275, 8.604], [8.412, 4.373, 13.713], [10.173, 9.781, 6.009], [5.715, 10.439, 9.514], [8.738, 3.546, 5.85], [4.497, 10.489, 10.58], [0.667, 8.96, 8.574], [8.483, 4.052, 12.085], [4.775, 8.689, 12.712], [2.516, 9.785, 11.906], [7.16, 4.446, 18.973], [2.022, 4.575, 23.045], [9.019, 4.569, 23.051], [0.27, 0.434, 22.753], [0.275, 7.158, 24.146], [7.153, 8.507, 20.43], [3.555, 6.953, 18.718], [7.273, 5.684, 22.766], [1.541, 6.935, 14.862], [7.273, 0.435, 22.76], [5.524, 6.015, 24.577], [0.254, 3.155, 22.562], [3.771, 1.906, 24.146], [7.976, 7.106, 19.293], [2.02, 0.766, 24.563], [0.394, 4.302, 18.837], [5.519, 3.203, 24.53], [2.065, 9.647, 20.895], [2.03, 8.458, 24.509], [3.789, 8.408, 22.557], [0.266, 1.907, 24.145], [2.103, 7.128, 20.773], [3.78, 7.161, 24.145], [2.002, 4.365, 20.878], [9.026, 8.456, 24.523], [6.999, 1.516, 17.581], [2.026, 6.019, 24.569], [2.014, 3.205, 24.512], [5.525, 9.82, 23.041], [0.388, 8.412, 20.413], [9.022, 0.76, 24.571], [3.775, 0.435, 22.751], [5.53, 8.457, 24.521], [7.255, 3.104, 20.463], [5.467, 0.535, 18.535], [5.525, 4.57, 23.054], [5.7, 1.877, 20.183], [3.846, 2.99, 20.37], [3.668, 1.676, 18.738], [5.441, 5.68, 19.014], [5.517, 0.76, 24.568], [9.732, 3.909, 14.485], [5.479, 4.324, 20.94], [7.269, 1.907, 24.153], [8.907, 1.939, 20.081], [9.021, 9.82, 23.044], [0.156, 6.782, 19.272], [9.028, 6.013, 24.575], [3.779, 3.156, 22.564], [9.05, 9.31, 20.855], [3.777, 5.682, 22.761], [2.099, 0.474, 19.262], [5.068, 10.43, 16.624], [5.53, 7.114, 20.412], [9.091, 4.392, 20.865], [9.013, 3.204, 24.528], [7.267, 3.153, 22.568], [2.023, 9.824, 23.037], [5.433, 9.606, 20.941], [0.272, 5.681, 22.76], [3.813, 8.284, 20.411], [10.2, 7.748, 14.469], [0.277, 2.919, 20.356], [2.046, 1.843, 20.744], [1.84, 8.782, 15.72], [3.736, 9.6, 18.83], [1.997, 5.717, 19.338], [5.37, 6.016, 12.976], [0.269, 8.406, 22.56], [7.278, 7.16, 24.152], [9.034, 5.492, 19.014], [7.279, 8.405, 22.562], [0.515, 9.633, 18.818], [7.944, 7.238, 16.048], [6.273, 1.286, 15.205], [1.253, 6.024, 12.861], [0.27, 10.167, 14.979], [5.347, 3.844, 12.662], [8.964, 9.392, 16.391], [2.232, 3.357, 15.636], [8.285, 6.018, 13.748], [0.595, 1.736, 18.643], [9.948, 1.413, 16.229], [0.24, 3.677, 16.46], [5.908, 6.644, 17.361], [3.756, 4.46, 18.961], [9.378, 7.508, 12.36], [9.031, 0.41, 18.139], [0.824, 1.302, 11.28], [1.81, 1.269, 14.172], [9.037, 5.326, 17.047], [1.338, 5.829, 16.405], [7.026, 9.72, 18.847], [4.21, 8.252, 16.692]]}, "structure_after_r2SCAN": {"cell_angstrom": [10.5, 10.5, 30.0], "elements": "O O O O O O Si Si Si O O O Si O Si Si Si Si O O O O O Si O O O Si O O Si O O O Si O O O Si O O Si O O O O O Si Si O Si O O O O O Si O O Si O Si O Si Si Si O O Si O O O O Hf Hf O Hf Hf O O Hf O O O Hf O O O O O O O Hf O Hf O O O O O Hf Hf O O O Hf Hf Hf O Hf O Hf O O O Hf O Hf O O O O O Hf O O O O O Hf O O Hf O Hf O O O Hf O O Hf Hf O O La La O Th La O O O O O Th O O Th Th O O O O O La", "tags": "1100110000001101000110000111010110110110110000010000101110000101010101111222211212222121212221212122212221121111211212122121111222121111111122121111111111111111111111", "positions_angstrom": [[0.113, 9.88, 12.69], [3.322, 5.402, 10.96], [2.245, 6.961, 6.21], [9.739, 0.756, 5.423], [8.222, 1.466, 11.216], [6.754, 10.086, 10.546], [4.377, 3.445, 6.991], [8.325, 4.834, 6.771], [2.793, 5.748, 7.138], [3.972, 4.904, 6.359], [1.731, 2.239, 9.061], [9.006, 8.667, 5.751], [3.877, 9.294, 11.356], [3.812, 7.176, 14.337], [6.05, 4.673, 8.999], [7.449, 0.153, 11.918], [5.438, 9.182, 6.827], [8.047, 7.608, 6.548], [8.058, 1.578, 7.194], [4.578, 2.641, 14.357], [3.732, 7.957, 10.465], [2.16, 9.079, 7.96], [0.265, 2.458, 7.0], [9.608, 6.411, 8.782], [4.755, 3.789, 8.551], [6.955, 3.677, 9.992], [6.226, 8.15, 14.572], [1.017, 10.327, 11.456], [3.973, 8.956, 6.152], [9.681, 2.97, 9.854], [6.451, 1.424, 7.072], [7.195, 3.922, 14.282], [2.952, 3.722, 12.83], [10.213, 9.863, 7.63], [8.306, 2.999, 10.736], [1.123, 4.056, 11.021], [1.187, 9.284, 5.553], [5.537, 5.984, 9.767], [2.96, 2.839, 14.317], [9.506, 5.06, 7.884], [9.429, 6.313, 10.37], [2.137, 4.87, 11.978], [5.422, 9.258, 8.47], [1.712, 4.614, 7.61], [3.032, 2.526, 6.877], [6.487, 8.022, 6.421], [5.645, 2.652, 6.359], [3.97, 6.479, 9.932], [9.346, 2.083, 6.334], [3.34, 6.514, 8.45], [2.411, 8.58, 6.424], [6.914, 4.845, 7.618], [6.643, 0.867, 13.105], [8.411, 7.38, 8.157], [0.538, 9.474, 10.123], [8.211, 9.293, 12.375], [0.727, 2.673, 10.304], [0.404, 7.352, 8.554], [8.251, 6.157, 5.834], [1.647, 2.975, 7.632], [6.047, 0.08, 6.268], [5.183, 7.563, 13.493], [5.942, 1.275, 8.604], [8.557, 4.49, 13.579], [10.173, 9.781, 6.009], [5.622, 10.468, 9.506], [8.738, 3.546, 5.85], [4.288, 10.571, 10.423], [0.667, 8.96, 8.574], [8.292, 3.991, 12.014], [4.836, 8.887, 12.564], [2.451, 9.763, 11.917], [7.291, 4.662, 18.455], [2.164, 4.846, 22.513], [9.161, 4.839, 22.52], [0.412, 0.704, 22.222], [0.417, 7.429, 23.615], [7.307, 8.63, 19.909], [3.792, 7.214, 18.231], [7.415, 5.954, 22.235], [1.831, 7.016, 14.833], [7.415, 0.705, 22.229], [5.666, 6.285, 24.046], [0.396, 3.426, 22.031], [3.913, 2.176, 23.614], [8.102, 7.274, 18.73], [2.162, 1.036, 24.032], [0.499, 4.474, 18.368], [5.661, 3.474, 23.999], [2.209, 9.881, 20.406], [2.172, 8.729, 23.978], [3.931, 8.678, 22.026], [0.408, 2.177, 23.614], [2.237, 7.364, 20.166], [3.922, 7.431, 23.614], [2.138, 4.613, 20.336], [9.168, 8.726, 23.992], [7.197, 1.948, 18.02], [2.168, 6.289, 24.038], [2.156, 3.476, 23.981], [5.667, 10.091, 22.51], [0.562, 8.609, 19.902], [9.164, 1.031, 24.039], [3.916, 0.705, 22.22], [5.672, 8.727, 23.989], [7.356, 3.189, 19.823], [5.581, 0.705, 18.544], [5.667, 4.84, 22.522], [5.667, 2.098, 20.088], [3.928, 3.301, 19.909], [3.838, 1.915, 18.349], [5.571, 5.889, 18.559], [5.658, 1.031, 24.037], [9.974, 3.926, 14.079], [5.622, 4.594, 20.387], [7.411, 2.177, 23.622], [9.164, 2.102, 19.813], [9.163, 10.09, 22.512], [0.216, 6.978, 18.846], [9.17, 6.284, 24.043], [3.921, 3.426, 22.033], [9.196, 9.551, 20.254], [3.919, 5.953, 22.23], [2.255, 0.729, 18.815], [5.437, 10.822, 16.493], [5.672, 7.346, 19.971], [9.196, 4.6, 20.356], [9.154, 3.474, 23.997], [7.409, 3.424, 22.036], [2.165, 10.095, 22.506], [5.605, 9.892, 20.355], [0.413, 5.952, 22.229], [3.925, 8.47, 19.913], [10.523, 7.837, 14.366], [0.443, 3.165, 19.926], [2.158, 2.06, 20.306], [2.16, 8.895, 15.519], [3.855, 9.85, 18.406], [2.134, 5.965, 18.626], [5.61, 6.251, 12.675], [0.411, 8.676, 22.029], [7.419, 7.431, 23.621], [9.179, 5.638, 18.556], [7.421, 8.675, 22.031], [0.728, 9.84, 18.305], [8.103, 7.408, 15.809], [6.647, 1.68, 15.243], [1.461, 6.068, 12.824], [0.433, 10.232, 14.963], [5.517, 4.065, 12.617], [9.196, 9.513, 16.195], [2.381, 3.961, 15.342], [8.529, 6.125, 13.554], [0.753, 1.95, 18.124], [9.658, 1.607, 15.968], [0.31, 3.651, 16.137], [6.087, 6.855, 16.923], [3.889, 4.699, 18.418], [9.626, 7.597, 12.262], [9.153, 0.547, 18.009], [0.902, 1.415, 11.288], [1.962, 1.548, 14.458], [9.254, 5.379, 16.574], [1.687, 6.162, 16.569], [7.162, 9.82, 18.336], [4.528, 8.628, 16.334]]}, "run_times": ["melt and quench of 2 cells with the learned potential PET-MAD, 64 runs (166 atoms): 2,621 to 6,286 s each on 4 vCPUs (AMD EPYC, Intel Xeon).", "r²SCAN relaxation, 128 runs (166 atoms): 142 to 2,035 s each on 16 vCPUs (AMD EPYC, Intel Xeon).", "HSE06 single point, 4 runs (166 atoms): 445 to 639 s each on 16 vCPUs (AMD EPYC)."]}